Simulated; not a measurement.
{"formula": "Ba2EuCl7", "space_group": "P2_1/c", "property": "band gap", "method": {"name": "HSE06, without phonons or spin–orbit coupling", "program": "dft", "known_error": "We have no test on trivalent europium, whose empty 4f level may set the gap, and in our tests on three chalcogenides of divalent europium, whose gaps start from 4f levels, HSE06 was 1 to 1.5 eV narrower than the measured gap."}, "notes": ["The least direct gap is taken within one spin.", "HSE06 with spin–orbit coupling isn't set up here for magnets.", "Spin–orbit coupling, which is left out, splits a partly filled f shell, and may change this gap markedly.", "Coordinates of k are in the reciprocal axes of the conventional cell.", "The remaining notes are on the crystal's structure and ground state.", "r²SCAN puts Eu's filled 4f levels too high, which narrows the gap of a compound of divalent Eu or closes it, and its volume can be 5% too small. It also binds trivalent Eu too weakly, by about 0.6 eV for each Eu atom beyond its usual error, in our test against measurement.", "r²SCAN+rVV10 can choose the wrong magnetic order, or give one to a crystal that really has none."], "caution": "The crystal's structure or ground state is in some doubt; see the notes after the results.", "values": {"band_gap_eV": 1.93, "gap_type": "indirect", "valence_top_at": "Γ", "conduction_bottom_at": "zone-boundary point k = (0.5, 0, 0)", "least_direct_gap_eV": 1.98, "least_direct_gap_at": "Γ", "band_gap_with_spin_orbit_eV": null}, "structure": {"cell": {"a": 6.76, "b": 15.627, "c": 10.562, "beta": 90.84}, "sites": [["Ba", "4e", 0.2344, 0.062, 0.3254], ["Ba", "4e", 0.2332, 0.7217, 0.4483], ["Eu", "4e", 0.2881, 0.1251, 0.7859], ["Cl", "4e", 0.0102, 0.2419, 0.3059], ["Cl", "4e", 0.0106, 0.1036, 0.584], ["Cl", "4e", 0.2094, 0.5455, 0.2861], ["Cl", "4e", 0.2179, 0.1435, 0.0387], ["Cl", "4e", 0.3473, 0.57, 0.6215], ["Cl", "4e", 0.4936, 0.604, 0.9312], ["Cl", "4e", 0.4942, 0.7265, 0.2025]], "relaxed_in": "r²SCAN+rVV10", "starting_structure": "a measured one from the Crystallography Open Database"}, "ground_state": {"method": "r²SCAN+rVV10", "program": "dft", "energy_above_hull_meV_per_atom": 21, "band_gap_eV": 0.2, "magnetic_order": "ferromagnetic", "kind_of_order_is_decided_in_this_method": false}, "notes_on_the_results": {"notes": ["Both edges belong to the majority spin.", "The remaining notes are on the crystal's structure and ground state.", "Learned potentials relaxed some other structures of this formula and put them higher, and DFT didn't calculate them, so one may still be lower.", "Its Eu has a moment of about 6 μB, which marks it as trivalent, or nearly so. The real trivalent ion has no moment in its ground state, since its orbital moment, which is left out here, cancels its spin. r²SCAN+rVV10 also puts its one empty majority-spin 4f level at or just above the Fermi level, which closes any real gap or makes it far too narrow.", "The magnetic order is undecided, since the lowest states are too close to rank with confidence.", "The gap depends on the order: in r²SCAN+rVV10 and on the same k-points, another state, with opposed spins and no net moment, has a gap that is 0.07 eV wider."]}, "run_times": {"this_property": ["HSE06 single point with band energies (40 atoms, 6 k-points, bands at 7 k-points, spin-polarised): 1.7 min on 32 vCPUs (AMD EPYC)."]}}